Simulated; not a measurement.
{"formula": "Sn3As2Te6", "space_group": "R-3m", "property": "spin–orbit splittings at the band edges", "method": {"name": "r²SCAN with spin–orbit coupling", "program": "dft", "known_error": "In our tests on 11 semiconductors with no atom heavier than tellurium, r²SCAN's split-off energies were typically 5% under the measured ones (in Carrier and Wei, arXiv:cond-mat/0403409), while its gaps are usually too narrow, and its spin splittings have had only one test against measurement (Sakano et al., arXiv:1205.3005)."}, "notes": ["The bands, and so the gap, were made self-consistent with spin–orbit coupling, with no atom moved."], "caution": "The crystal's structure or ground state is in some doubt; see the notes after the results.", "structure": {"cell": {"a": 4.28, "c": 62.025}, "sites": [["Sn", "3a", 0, 0, 0], ["Sn", "6c", 0, 0, 0.2711], ["As", "6c", 0, 0, 0.4547], ["Te", "6c", 0, 0, 0.0923], ["Te", "6c", 0, 0, 0.1886], ["Te", "6c", 0, 0, 0.3642]], "relaxed_in": "r²SCAN+rVV10", "starting_structure": "a guess, made by putting other elements into another crystal's structure, and relaxing or resizing it with learned potentials"}, "values": {"r²SCAN_gap_without_the_coupling_eV": 0.06, "r²SCAN_gap_with_the_coupling_eV": 0.0}, "ground_state": {"method": "r²SCAN+rVV10", "program": "dft", "energy_above_hull_meV_per_atom": 34, "magnetic_order": "none"}, "notes_on_the_results": {"notes": ["With the coupling any gap is under 0.05 eV in this functional, so there are no band edges to tell of.", "The remaining notes are on the crystal's structure and ground state.", "In r²SCAN+rVV10, a gap as narrow as this crystal's is often half the real one, or less.", "Spin–orbit coupling takes the ground state's density of states at the Fermi level from 0.00 to 0.03 per eV per atom."]}, "run_times": {"this_property": ["r²SCAN single point, 2 runs (11 atoms): 8 s (49 k-points) and 13 s (169 k-points) on 4 vCPUs (AMD EPYC).", "r²SCAN single point with band energies (11 atoms, 100 k-points, bands at 50 k-points): 9 s on 16 vCPUs (AMD EPYC).", "r²SCAN single point with band energies, 3 runs (11 atoms, 100 k-points): from 10 s (bands at 8 k-points) to 21 s (bands at 42 k-points) on 4 vCPUs (AMD EPYC), summing to 46 s.", "r²SCAN+SOC single point with band energies (11 atoms, 49 k-points, with a search for the band edges over many further k-points): 47 s on 16 vCPUs (AMD EPYC).", "Together these used 19 vCPU-minutes."]}}